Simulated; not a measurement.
{"formula": "K4SmHo3Se8", "space_group": "R-3m", "property": "relaxed structure and formation energy", "method": {"name": "r²SCAN+rVV10", "program": "our DFT code"}, "notes": ["A learned potential took the relaxation's first steps, and DFT finished it. No distortion of lower symmetry was looked for, except any that an order of spins or orbitals brings, so the crystal may be unstable against one.", "The hull is built from a list of measured and predicted phases of these elements, in the same method. Most of those were relaxed by a learned potential and then loosely by DFT, which in a few left the potential's cell as it was.", "A label such as K1 counts that element's sites, in the structure's order.", "The formation energy is relative to bcc K, rhombohedral Sm, hcp Ho (taken without spin, though weak 5d moments would lower that metal by about 20 meV per atom in r²SCAN with 4f frozen) and trigonal Se.", "Our list of phases has no other structure of this formula, so none was compared.", "Sm and Ho are calculated as trivalent, with their 4f electrons held in the core, so those moments and levels are left out. Their PAW files are pslibrary's, regenerated with an added f projector that was set by agreement with VASP.", "Holding 4f in the core leaves false steps in formation energy from one lanthanide to the next. The energy above the hull mostly cancels these steps. A frozen 4f shell overstates the lanthanides' contraction. In our r²SCAN tests against measured cells, insulators' volumes were typically 2% too large with Pr or Nd and 1 to 2% too small with Dy to Tm, against 0.5% too large with Y, La or Lu. Sm's empty 4f level may really lie below the conduction band, and narrow the gap.", "The gap in r²SCAN+rVV10 is usually too narrow, unless a real 4f level lies inside it."], "caution": "Some of these results are doubtful; see the notes after them.", "structure": {"cell": {"a": 8.348, "c": 22.663}, "sites": [["K", "3a", 0, 0, 0], ["K", "9e", 0.5, 0, 0], ["Sm", "3b", 0, 0, 0.5], ["Ho", "9d", 0.5, 0, 0.5], ["Se", "6c", 0, 0, 0.2353], ["Se", "18h", 0.1639, 0.8361, 0.0972]], "relaxed_in": "r²SCAN+rVV10", "before_relaxation": {"source": "a calculated one from the Alexandria database", "space_group": "R-3m", "cell": {"a": 8.445, "c": 23.049}, "sites": [["K", "3a", 0, 0, 0], ["K", "9e", 0.5, 0, 0], ["Sm", "3b", 0, 0, 0.5], ["Ho", "9d", 0.5, 0, 0.5], ["Se", "6c", 0, 0, 0.2346], ["Se", "18h", 0.164, 0.836, 0.098]]}}, "values": {"formation_energy_eV_per_atom": -2.052, "energy_above_hull_meV_per_atom": 2, "band_gap_eV": 2.22, "density_g_per_cm3": 5.22, "volume_Å3_per_atom": 28.49, "magnetic_order_without_4f_moments": "none", "dimensions_of_bonding": 3, "is_polar": false, "nearest_neighbours_Å": {"Ho–Se": 2.86, "Sm–Se": 2.91, "K–Se": 3.23}, "neighbours": {"K1": "6 Se at 3.23 Å [KSe₆ octahedron, angles 79 to 101°]", "K2": "6 Se at 3.28 Å [KSe₆ octahedron, angles 79 to 101°]", "Sm": "6 Se at 2.91 Å [SmSe₆ octahedron, angles 86 to 94°]", "Ho": "6 Se (4 at 2.86 and 2 at 2.87 Å) [HoSe₆ octahedron, angles 86 to 94°]", "Se1": "3 Ho at 2.87 Å and 3 K at 3.28 Å", "Se2": "2 Ho at 2.86 Å, 1 Sm at 2.91 Å and 3 K (1 at 3.23 and 2 at 3.28 Å)"}, "lowest_mixture_of_other_formulas": [{"formula": "KHoSe2", "space_group": "R-3m", "share_of_atoms": 0.75, "formation_energy_eV_per_atom": -2.055, "structure_is_by_analogy": true}, {"formula": "KSmSe2", "space_group": "R-3m", "share_of_atoms": 0.25, "formation_energy_eV_per_atom": -2.05, "structure_is_from": "the Materials Project"}], "energy_above_that_mixture_meV_per_atom": 2}, "notes_on_the_results": {"notes": ["Through its 6 Se, Sm shares edges with 6 Ho. Through its 6 Se, Ho shares edges with 2 Sm and 4 Ho. That count leaves out K.", "No moments survive from a start with parallel spins.", "Whether the band gap is direct is left open, since the calculated cell is nearly 4 copies of a smaller one, whose bands it folds together."], "on_the_method": {"known_error": "On compounds with a large volume per atom in our tests, it missed measured formation enthalpies by 0.06 eV per atom and volumes by 1.7% on average. Its competing phases and elements may have used any of our builds. Put on one zero, their energies agreed within 0.13 meV per atom in nine of ten, but about one magnetic run in fifty ended in another state."}}, "run_times": {"relaxation_and_ground_state": ["The learned potential PET-OMat, first guess at the structure, which DFT may not use (16 atoms): 8 s on 4 vCPUs (Intel Xeon).", "Our DFT code, r²SCAN+rVV10 single point, 2 runs (16 atoms): 14 s (25 k-points, spin-polarised) and 18 s (108 k-points) on 4 vCPUs (Intel Xeon).", "Our DFT code, r²SCAN+rVV10 relaxation (16 atoms, 25 k-points, 5 steps): 7 s on 16 vCPUs (Intel Xeon).", "Our DFT code, r²SCAN+rVV10 single point with band energies (16 atoms, 25 k-points, bands at 35 k-points): 9 s on 16 vCPUs (Intel Xeon).", "Our DFT code, r²SCAN+rVV10 single point with band energies (16 atoms, 25 k-points, bands at 3 k-points): 8 s on 4 vCPUs (Intel Xeon).", "Together these used 7.5 vCPU-minutes."]}}